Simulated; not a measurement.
{"formula": "MnPt2Zn", "space_group": "I4/mmm", "property": "Bader charges", "method": {"name": "r²SCAN, with Bader's analysis of the density", "program": "our DFT code", "known_error": "In our tests on over 100 crystals, our DFT code's and VASP's mean charges of an element differed by 0.01 e in the median, and by about 0.3 e at most, in perchlorates, where our DFT code's match a calculation with all the electrons."}, "notes": ["A Bader charge is not an oxidation state: in a salt it's usually smaller, and in an alloy it also counts how the atoms share the space.", "Our own script averages the atoms' charges, and gives any maximum of the density on a bond between two like atoms of a non-metal or metalloid to those atoms.", "Electrons between the atoms, as in an electride, count as an atom's unless the density has a maximum there.", "The values leave out spin–orbit coupling.", "The remaining notes are on the crystal's structure and ground state.", "r²SCAN can give a metal moments that are too large, or that the real one lacks, and can choose the wrong order."], "values": {"mean_charges_e": {"Mn": 1.03, "Pt": -0.81, "Zn": 0.59}, "mean_basin_volumes_Å3": {"Mn": 9.9, "Pt": 18.7, "Zn": 10.5}}, "structure": {"cell": {"a": 4.033, "c": 7.105}, "sites": [["Mn", "2a", 0, 0, 0], ["Pt", "4d", 0, 0.5, 0.25], ["Zn", "2b", 0, 0, 0.5]], "relaxed_in": "r²SCAN", "starting_structure": "a calculated one from the Open Quantum Materials Database"}, "ground_state": {"method": "r²SCAN", "program": "our DFT code", "energy_above_hull_meV_per_atom": 0, "magnetic_order": "antiferromagnetic"}, "run_times": {"this_property": ["Our DFT code, r²SCAN single point with Bader charges (8 atoms, 720 k-points, spin-polarised): 43 s on 4 vCPUs (AMD EPYC)."]}}